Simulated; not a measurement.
{"formula": "Mn2O3", "space_group": "Ia-3", "property": "relaxed structure and ground state", "method": {"name": "AM05", "program": "VASP 6.6.1", "in_general": "The crystal is relaxed with density functional theory in VASP, a plane-wave PAW code, using AM05, a GGA functional, with spin. DFT starts from a learned potential's guess (PET-MAD or PET-OMat) where that lies near the starting structure, and from the starting structure too where the guess goes far. A few collinear magnetic orders are tried wherever a moment survives, and the relaxation keeps the starting symmetry unless such an order lowers it. All this is at 0 K, for perfectly ordered crystals, without zero-point energy, spin–orbit coupling, a Hubbard U or long-range dispersion forces. VASP gives the energies, forces and stresses, and our own optimiser moves the atoms and the cell, with the stress corrected for the finite cutoff.", "caveats": ["The ground state's runs didn't search the filling of the open d or f shell, so a state of lower energy, perhaps with a gap, may have been missed."]}, "values": {"volume_Å3_per_atom": 10.34, "density_g_per_cm3": 5.07, "band_gap_eV": 0.0, "magnetic_order": "antiferromagnetic", "net_spin_moment_μB_per_formula_unit": 0.0, "largest_atomic_spin_moment_μB": 3.2}, "structure": {"cell": {"a": 9.389}, "sites": [["Mn", "8a", 0, 0, 0], ["Mn", "24d", 0.285, 0, 0.25], ["O", "48e", 0.0831, 0.128, 0.6448]], "relaxed_in": "AM05", "starting_structure": "a measured one from the Crystallography Open Database", "before_relaxation": {"space_group": "Pbca", "cell": {"a": 9.405, "b": 9.423, "c": 9.416}, "sites": [["Mn", "4a", 0, 0, 0], ["Mn", "4b", 0, 0, 0.5], ["Mn", "8c", 0.0059, 0.2475, 0.2152], ["Mn", "8c", 0.2147, 0.0013, 0.753], ["Mn", "8c", 0.2456, 0.7149, 0.0046], ["O", "8c", 0.0805, 0.6276, 0.1492], ["O", "8c", 0.0851, 0.1299, 0.8557], ["O", "8c", 0.1241, 0.6469, 0.4196], ["O", "8c", 0.1343, 0.1471, 0.5869], ["O", "8c", 0.1443, 0.5824, 0.8745], ["O", "8c", 0.1503, 0.0847, 0.133]]}}, "measured": ["Measured at an unlisted temperature, in space group Pbca: a = 9.405 Å, b = 9.423 Å and c = 9.416 Å (Geller, Acta Crystallographica B, 1971; COD 9007520). The relaxed volume is 0.8% smaller. The relaxed crystal is more symmetric than the measured one: its cell's shape differs by strains of up to 0.1%, and its atoms are displaced by up to 0.07 Å. The measured crystal has twice as many atoms in its primitive cell."], "notes_on_the_results": {"notes": ["Relaxed Mn₂O₃: space group Ia-3, 40 atoms in the primitive cell, 10.34 Å³ per atom, 5.07 g/cm³", "The crystal began in space group Pbca with 80 atoms in the primitive cell, and ended within 0.03 Å of this higher symmetry.", "Neighbours: Mn1 has 6 O at 1.98 Å [MnO₆ octahedron, angles 85 to 95°]. Mn2 has 6 O (2 at 1.91, 2 at 1.99 and 2 at 2.23 Å). O has 4 Mn (3 at 1.91 to 1.99 and 1 at 2.23 Å). The shortest Mn–Mn distance is 3.10 Å.", "Elemental O couldn't be calculated in AM05, so there is no formation energy.", "Magnetism: antiferromagnetic, with no net moment. Spins are opposed in 1/6 of the Mn1–Mn2 pairs at 3.10 Å and in 1/3 of the Mn2–Mn2 pairs at 3.11 Å. The moments within atomic spheres, whose radii are about 0.4 of each atom's shortest bond and so grow with it, are Mn1 ±3.03 and ±3.00; Mn2 ±3.19, ±3.12 and ±3.07; O ±0.05 μB. A doubled cell would be over our limit of 80 atoms, so spins that are one cell apart were parallel in every start.", "This is the lowest state found from eight collinear starts. On the structure relaxed from parallel spins, rougher runs with fewer k-points give the states these energies in meV per Mn, by the share of pairs that are opposed: this order (1/6 of Mn1–Mn2 at 3.10 Å, half at 3.56 Å, 1/3 of Mn2–Mn2 at 4.69 Å and 2/3 at 4.74 Å), −25; 1/6 of Mn1–Mn2 at 3.10 Å, half at 3.56 Å, 2/3 of Mn2–Mn2 at 4.69 Å and 5/6 at 4.74 Å, −24; 1/6 of Mn1–Mn2 at 3.10 Å, half at 3.56 Å, 2/3 of Mn2–Mn2 at 4.69 Å and 2/3 at 4.74 Å, −24; parallel, 0; all of Mn1–Mn2 at 3.10 Å, all at 3.56 Å, none of Mn2–Mn2 at 4.69 Å and none at 4.74 Å, +44. With the full k-points, this state lies 26 meV per Mn below parallel spins. Relaxing this state failed or led to another, so its structure is not its own minimum. The list leaves out further states, from −19.3 up.", "Band gap (AM05): none, so it is a metal. The density of states at the Fermi level, averaged over about 0.1 eV, is 0.53 per eV per atom."]}, "run_times": {"this_calculation": ["The learned potential PET-OMat, first guess at the structure, which DFT may not use (80 atoms): 12 s on 4 vCPUs (Intel Xeon).", "VASP, AM05 single point, 11 runs (80 atoms, spin-polarised): from 21 min (8 k-points, light settings) to 2.2 h (54 k-points) on 32 vCPUs, summing to 9.4 h.", "The learned potential PET-OMat, finite-difference Hessian to precondition DFT's relaxation, 4 runs (80 atoms): 23 to 37 s each on 4 vCPUs, summing to 1.9 min.", "VASP, AM05 relaxation, 2 runs (80 atoms, spin-polarised): 3.5 h (54 k-points, 4 steps) and 6.2 h (36 k-points, 9 steps) on 32 vCPUs.", "VASP, AM05 relaxation, unfinished, 2 runs (80 atoms, 36 k-points, spin-polarised): 10 h each on 32 vCPUs (Intel Xeon).", "VASP, AM05 single point with band energies (80 atoms, 54 k-points, bands at 68 k-points, spin-polarised): 9.4 h on 32 vCPUs (AMD EPYC).", "Together these used 1557 vCPU-hours."]}}